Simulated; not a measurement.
{"formula": "Ca2Ag3Sn", "space_group": "Fmmm", "property": "Bader charges", "method": {"name": "r²SCAN, with Bader's analysis of the density", "program": "our DFT code", "known_error": "In our tests on over 100 crystals, our DFT code's and VASP's mean charges of an element differed by 0.01 e in the median, and by about 0.3 e at most, in perchlorates, where our DFT code's match a calculation with all the electrons."}, "notes": ["A Bader charge is not an oxidation state: in a salt it's usually smaller, and in an alloy it also counts how the atoms share the space.", "Our own script averages the atoms' charges, and gives any maximum of the density on a bond between two like atoms of a non-metal or metalloid to those atoms.", "Electrons between the atoms, as in an electride, count as an atom's unless the density has a maximum there.", "The values leave out spin–orbit coupling."], "values": {"mean_charges_e": {"Ca": 1.4, "Ag": -0.68, "Sn": -0.77}, "mean_basin_volumes_Å3": {"Ca": 14.8, "Ag": 27.4, "Sn": 33.3}}, "structure": {"cell": {"a": 7.316, "b": 9.516, "c": 16.675}, "sites": [["Ca", "8f", 0.25, 0.25, 0.25], ["Ca", "8g", 0.2424, 0, 0], ["Ag", "8i", 0, 0, 0.1669], ["Ag", "16m", 0, 0.2488, 0.0822], ["Sn", "8i", 0, 0, 0.335]], "relaxed_in": "r²SCAN", "starting_structure": "a calculated one from the Alexandria database"}, "ground_state": {"method": "r²SCAN", "program": "our DFT code", "energy_above_hull_meV_per_atom": 67, "magnetic_order": "none"}, "run_times": {"this_property": ["Our DFT code, r²SCAN single point with Bader charges (12 atoms, 320 k-points): 15 s on 16 vCPUs (AMD EPYC)."]}}